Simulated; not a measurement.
{"formula": "Dy4GaSbS9", "space_group": "Aea2", "property": "relaxed structure and ground state", "method": {"name": "optB88-vdW", "program": "VASP 6.6.1", "in_general": "The crystal is relaxed with density functional theory in VASP, a plane-wave PAW code, using optB88-vdW, a nonlocal van der Waals functional, with spin. DFT starts from a learned potential's guess (PET-MAD or PET-OMat) where that lies near the starting structure, and from the starting structure too where the guess goes far. A few collinear magnetic orders are tried wherever a moment survives, and the relaxation keeps the starting symmetry unless such an order lowers it. All this is at 0 K, for perfectly ordered crystals, without zero-point energy, spin–orbit coupling or a Hubbard U. VASP gives the energies, forces and stresses, and our own optimiser moves the atoms and the cell, with the stress corrected for the finite cutoff.", "caveats": ["Holding 4f in the core can leave false steps in formation energy against La and Lu, which keep it in the valence. We haven't measured them in optB88-vdW. A frozen 4f shell overstates the lanthanides' contraction. In our r²SCAN tests against measured cells, insulators' volumes were typically 2% too large with Pr or Nd and 1 to 2% too small with Dy to Tm, against 0.5% too large with Y, La or Lu.", "Our PAW files hold the 4f electrons of Dy in the core, as those of a trivalent ion, so its 4f moments and levels are left out unless a method treats that shell by name."]}, "notes": ["Dy is calculated as trivalent, with its 4f electrons held in the core, so their moment and levels are left out.", "Holding 4f in the core can leave false steps in formation energy against La and Lu, which keep it in the valence. We haven't measured them in optB88-vdW. A frozen 4f shell overstates the lanthanides' contraction. In our r²SCAN tests against measured cells, insulators' volumes were typically 2% too large with Pr or Nd and 1 to 2% too small with Dy to Tm, against 0.5% too large with Y, La or Lu."], "structure": {"cell": {"a": 13.524, "b": 13.845, "c": 14.067}, "sites": [["Dy", "8b", 0.1004, 0.1718, 0], ["Dy", "8b", 0.103, 0.109, 0.452], ["Dy", "8b", 0.186, 0.1655, 0.7186], ["Dy", "8b", 0.1871, 0.3904, 0.4911], ["Ga", "8b", 0.0901, 0.3946, 0.2267], ["Sb", "8b", 0.1141, 0.4188, 0.7597], ["S", "4a", 0, 0, 0.0076], ["S", "4a", 0, 0, 0.6306], ["S", "8b", 0.0139, 0.1953, 0.8202], ["S", "8b", 0.0685, 0.2538, 0.5754], ["S", "8b", 0.0823, 0.0959, 0.2541], ["S", "8b", 0.1001, 0.4086, 0.936], ["S", "8b", 0.1905, 0.3003, 0.1313], ["S", "8b", 0.196, 0.4885, 0.3168], ["S", "8b", 0.2434, 0.2326, 0.3864], ["S", "8b", 0.2471, 0.0572, 0.0709]], "relaxed_in": "optB88-vdW", "starting_structure": "a measured one from the Crystallography Open Database", "before_relaxation": {"space_group": "Aea2", "cell": {"a": 13.476, "b": 13.81, "c": 14.011}, "sites": [["Dy", "8b", 0.1007, 0.1714, 0], ["Dy", "8b", 0.1037, 0.1111, 0.448], ["Dy", "8b", 0.183, 0.1655, 0.717], ["Dy", "8b", 0.1869, 0.3905, 0.4901], ["Ga", "8b", 0.0917, 0.3945, 0.2268], ["Sb", "8b", 0.113, 0.4199, 0.7597], ["S", "4a", 0, 0, 0.0085], ["S", "4a", 0, 0, 0.6344], ["S", "8b", 0.0104, 0.1956, 0.8212], ["S", "8b", 0.0681, 0.2534, 0.5738], ["S", "8b", 0.0818, 0.0944, 0.2499], ["S", "8b", 0.0991, 0.4103, 0.9335], ["S", "8b", 0.1902, 0.301, 0.1311], ["S", "8b", 0.1966, 0.4888, 0.3156], ["S", "8b", 0.2453, 0.2338, 0.3845], ["S", "8b", 0.2485, 0.0574, 0.0693]]}}, "values": {"volume_Å3_per_atom": 21.95, "density_g_per_cm3": 5.7, "formation_energy_eV_per_atom": -1.695, "band_gap_eV": 2.17, "least_direct_gap_eV": 2.24, "magnetic_order_without_4f_moments": "none"}, "measured": ["Measured at an unlisted temperature: a = 13.476 Å, b = 13.810 Å and c = 14.011 Å (Chen et al., Journal of the American Chemical Society, 2011; COD 4105843). The relaxed volume is 1.0% larger. In the measured cell, the relaxed fractional coordinates put every atom within 0.07 Å of its measured place."], "notes_on_the_results": {"notes": ["Relaxed Dy₄GaSbS₉: space group Aea2, 60 atoms in the primitive cell, 21.95 Å³ per atom, 5.70 g/cm³", "Neighbours: Dy1 has 7 S (6 at 2.72 to 2.84 and 1 at 3.40 Å) [2 more S at 3.73 to 3.84 Å]. Dy2 has 7 S (6 at 2.69 to 2.80 and 1 at 3.25 Å) [2 more S at 3.64 to 3.71 Å]. Dy3 has 8 S (6 at 2.71 to 2.84 and 2 at 3.32 to 3.62 Å). Dy4 has 7 S at 2.69 to 2.99 Å [1 more S at 3.82 Å]. Ga has 4 S (1 at 2.29, 2 at 2.31 and 1 at 2.33 Å) [GaS₄ tetrahedron, angles 106 to 113°]. Sb has 4 S (2 at 2.49, 1 at 2.67 and 1 at 2.86 Å) [SbS₄, all to one side, with angles of 79 to 158°]. S1 has 4 Dy (2 at 2.74 and 2 at 2.96 Å). S2 has 2 Ga at 2.33 Å (109° apart) and 4 Dy (2 at 3.25 and 2 at 3.62 Å). S3 has 1 Ga at 2.29 Å and 2 Dy at 2.76 and 2.80 Å. S4 and S9 have 4 Dy at 2.69 to 2.84 Å. S5 has 2 Sb at 2.49 and 2.67 Å and 2 Dy at 2.80 and 3.32 Å. S6 has 1 Sb at 2.49 Å and 4 Dy (3 at 2.77 to 2.99 and 1 at 3.40 Å). S7 has 1 Ga at 2.31 Å and 3 Dy (1 at 2.79, 1 at 2.84 and 1 at 2.86 Å). S8 has 1 Ga at 2.31 Å, 2 Dy at 2.81 and 2.82 Å and 1 Sb at 2.86 Å. S10 has 4 Dy (1 at 2.69, 1 at 2.72 and 2 at 2.73 Å). The shortest Dy–Sb distance is 3.68 Å, Ga–Ga 3.80 Å, Sb–Sb 3.82 Å, Dy–Ga 3.83 Å and Dy–Dy 3.98 Å.", "Formation energy: −1.695 eV per atom, from hcp Dy (space group P6_3/mmc), α-Ga (space group Cmce), rhombohedral Sb (space group R-3m) and orthorhombic S₈ (space group Fddd).", "Magnetism: no moments survive from a start with parallel spins. Dy's 4f moment is left out, since its 4f electrons are held in the core.", "Band gap (optB88-vdW): 2.17 eV, indirect, from a point near k = (0.33, 0, 0) to the zone-boundary point k = (0, 0, 1). The least direct gap is 2.24 eV, at a point near k = (0.33, 0, 0). Here k is in the reciprocal axes of the conventional cell."]}, "run_times": {"this_calculation": ["The learned potential PET-OMat, first guess at the structure, which DFT may not use (60 atoms): 9 s on 4 vCPUs (Intel Xeon).", "VASP, optB88-vdW single point, 2 runs (60 atoms): 7.5 min (4 k-points, spin-polarised, light settings) and 11 min (3×3×3 k-mesh) on 32 vCPUs (AMD EPYC).", "The learned potential PET-OMat, finite-difference Hessian to precondition DFT's relaxation (60 atoms): 17 s on 4 vCPUs (Intel Xeon).", "VASP, optB88-vdW relaxation (60 atoms, 4 k-points, 4 steps): 17 min on 32 vCPUs (AMD EPYC).", "VASP, optB88-vdW single point with band energies (60 atoms, 8 k-points, bands at 92 k-points): 63 min on 32 vCPUs (AMD EPYC).", "Together these used 52 vCPU-hours."]}}